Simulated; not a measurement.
{"formula": "GdRh2", "space_group": "Fd-3m", "property": "relaxed structure and ground state", "method": {"name": "PBE0", "program": "dft", "in_general": "The crystal is relaxed with density functional theory in a plane-wave PAW code, using PBE0, a hybrid functional with a quarter of exact exchange, with spin. DFT starts from a learned potential's guess (PET-MAD or PET-OMat) where that lies near the starting structure, and from the starting structure too where the guess goes far. A few collinear magnetic orders are tried wherever a moment survives, and the relaxation keeps the starting symmetry unless such an order lowers it. All this is at 0 K, for perfectly ordered crystals, without zero-point energy, spin–orbit coupling, a Hubbard U or long-range dispersion forces. Here r²SCAN relaxes each crystal first and searches its magnetic orders. PBE0 then relaxes it again on a coarser k-mesh, and its energy is corrected to the usual mesh by the change that r²SCAN shows between the two. In HSE06, where we tested it, that leaves an error of about 2 meV per atom in an insulator, and up to 20 in a metal. Where both functionals give a crystal no moments and a gap of over 0.15 eV, and r²SCAN shows that the coarser mesh displaces its structure, that is corrected in the same way."}, "notes": ["PBE0 began from r²SCAN's result, and ran on a coarser k-mesh. Its energy is corrected to the usual mesh by the change that r²SCAN shows between the two, which in a metal leaves it uncertain by 5 to 20 meV per atom."], "values": {"volume_Å3_per_atom": 17.65, "density_g_per_cm3": 11.39, "formation_energy_eV_per_atom": -0.818, "band_gap_eV": 0.0, "magnetic_order": "ferromagnetic", "net_spin_moment_μB_per_formula_unit": 6.98, "largest_atomic_spin_moment_μB": 7.1}, "structure": {"origin_choice": 2, "cell": {"a": 7.51}, "sites": [["Gd", "8a", 0.125, 0.125, 0.125], ["Rh", "16d", 0.5, 0.5, 0.5]], "relaxed_in": "PBE0", "starting_structure": "a calculated one from the Materials Project", "before_relaxation": {"space_group": "Fd-3m", "origin_choice": 2, "cell": {"a": 7.531}, "sites": [["Gd", "8a", 0.125, 0.125, 0.125], ["Rh", "16d", 0.5, 0.5, 0.5]]}}, "notes_on_the_results": {"notes": ["Relaxed GdRh₂: space group Fd-3m, 6 atoms in the primitive cell, 17.65 Å³ per atom, 11.39 g/cm³", "Neighbours: Gd has 12 Rh at 3.11 Å and 4 Gd at 3.25 Å. Rh has 6 Rh at 2.66 Å and 6 Gd at 3.11 Å [icosahedron].", "Formation energy: −0.818 eV per atom, from ferromagnetic hcp Gd (space group P6_3/mmc) and fcc Rh (space group Fm-3m).", "Magnetism: undecided, since PBE0 can't rank its best parallel and opposed orders. The results here are for the one that is ferromagnetic, with a net moment of 6.98 μB per formula unit (μ₀M = 1.537 T). The moments within atomic spheres, whose radii are about 0.4 of each atom's shortest bond and so grow with it, are Gd 7.10, Rh −0.13 μB. r²SCAN searched the magnetic orders from six collinear starts, and its best with opposed spins was then relaxed in PBE0 too. In PBE0 that lies 8.9 meV per Gd above parallel spins, give or take 60 on these k-meshes, which is too little to rank them. In r²SCAN itself, the best order with opposed spins lies 17.1 meV per Gd above parallel spins.", "r²SCAN had relaxed the crystal to 17.74 Å³ per atom.", "Band gap (PBE0): none, so it is a metal."]}, "run_times": {"this_calculation": ["r²SCAN single point, 11 runs (spin-polarised): from 6 s (6 atoms, 5×5×5 k-mesh) to 26 s (12 atoms, 256 k-points, light settings) on 4 vCPUs, summing to 2.6 min.", "r²SCAN single point, 4 runs (spin-polarised): from 13 s (12 atoms, 216 k-points, light settings) to 27 s (24 atoms, 108 k-points, light settings) on 16 vCPUs (AMD EPYC), summing to 69 s.", "r²SCAN relaxation (6 atoms, 7×7×7 k-mesh, spin-polarised, 5 steps): 14 s on 4 vCPUs (AMD EPYC).", "PBE0 single point, 4 runs (spin-polarised): from 78 s (6 atoms, 128 k-points) to 4.1 min (12 atoms, 64 k-points) on 16 vCPUs, summing to 11 min.", "PBEsol+U single point, 3 runs (spin-polarised): from 5 s (6 atoms, 3×3×3 k-mesh) to 14 s (12 atoms, 16 k-points) on 4 vCPUs (Intel Xeon), summing to 24 s.", "PBEsol+U search for the lowest filling of the orbitals, 2 runs (spin-polarised, light settings): 7 s (6 atoms, 3×3×3 k-mesh) and 70 s (12 atoms, 16 k-points) on 4 vCPUs (Intel Xeon).", "PBEsol+U single point (12 atoms, 16 k-points, spin-polarised): 8 s on 4 vCPUs (Intel Xeon).", "PBE0 relaxation, 2 runs (spin-polarised, 4 steps): 2.8 min (6 atoms, 128 k-points) and 12 min (12 atoms, 64 k-points) on 16 vCPUs.", "Together these used 7.5 vCPU-hours."]}}